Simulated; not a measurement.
{"series": "the step X–H → bare X + H on a nearby anion (X is the site's own atom), at the dangling bonds in a stack of Al₂O₃ on As-terminated In₀.₅Ga₀.₅As(001)", "what_changes": "the site", "about": "These values are gathered from the members' own records, and the series may have further members that aren't given here. A pair of members is compared in the methods that have both. The methods disagree on it if two put it in opposite orders, each by more than any stated margin, and it's otherwise too close to tell if one is within that margin. Signs are counted likewise. A percentage is null where the mean size is within the margin. Agreement between methods doesn't show that they're right.", "quantities": [{"quantity": "the barrier from the start, in eV", "methods_and_checks": ["Plane-wave PAW DFT, with waves that fade out about a cutoff of 510 eV and end at 561, the one k-point (¼, ¼, ¼) and 0.01 eV of Gaussian smearing. A learned potential proposed each route, and r²SCAN and HSE06 each relaxed its ends and its elastic band, unless a member's note says otherwise. The other hybrids are single points on HSE06's path, and the other functionals on r²SCAN's. Each member has its own lowest route, so the partner atoms can differ, as well as what the series changes. A route has a start and an end. Each is this route's own local minimum, with the reactants or the products side by side, and their lowest form can lie well under it. Against 10 measured activation energies of H₂'s reaction with dangling bonds and of the H's loss, with zero-point terms, HSE06 was 0.35 eV off on average (16% of their size). That missed our marks, but beat predicting no change between like cases. The others' mean misses were: HISS 0.36 eV (17%), r²SCAN 0.39 eV (18%). At the Si and Ge of a channel, its barriers counted from H₂ in the gas were on average 0.33 eV too low (21%), and its energies to free an H atom 0.48 eV too high (18%). Some of the measured barriers count from H₂ dissolved in the oxide, which could move that first error by 0.1 eV (6%) either way. Those are all in Si, SiGe, SiC or SiO₂, and no other material's, passivant's or step's energy was checked. On Al₂O₃ on As-terminated In₀.₅Ga₀.₅As(001): Its faces' As was allowed to bond to the film's metal but not to O, which sets a large dipole. Seven As atoms there are threefold. In HSE06 the film's bands, and probably its defects' levels with them, lie 1.7 eV lower against the channel than on a cation-terminated (001) face, and the barrier for electrons is 1.1 eV in place of 2.8. Measured barriers are nearer the latter."], "members": [{"member": "a dangling bond on As, backed by one Al, one Ga and one In, at H106, 1.1 Å into the In₀.₅Ga₀.₅As from interface 1, the upper As-terminated (001) face of In₀.₅Ga₀.₅As under Al₂O₃", "note": "In r²SCAN the end lies under 0.03 eV below the top, and so is hardly a minimum.", "HSE06": 0.84, "HISS": 0.96, "r²SCAN": 0.84, "RPBE": 0.8}, {"member": "a dangling bond on As, backed by one Al, one Ga and one In, at H107, 1.0 Å into the In₀.₅Ga₀.₅As from interface 2, the lower As-terminated (001) face of In₀.₅Ga₀.₅As under Al₂O₃", "note": "In HSE06 and r²SCAN an atom over 5 Å away moves by over 0.4 Å between the ends, so the energies may include a change in the stack itself. In HSE06 the path passes a well of at least 0.54 eV, so it is more than one step, and only one of its tops was climbed. In r²SCAN the path passes a well of at least 0.59 eV, so it is more than one step, and only one of its tops was climbed.", "HSE06": 1.0, "HISS": 1.06, "r²SCAN": 0.96, "RPBE": 1.03}, {"member": "a dangling bond on As, backed by one As, one Ga and one In, at H105, 1.3 Å into the In₀.₅Ga₀.₅As from interface 1, the upper As-terminated (001) face of In₀.₅Ga₀.₅As under Al₂O₃", "note": "In r²SCAN another route's end, with the products placed otherwise, lies 0.14 eV under this one's, so the barrier from there is that much higher.", "HSE06": 1.87, "HISS": 2.2, "r²SCAN": 1.79, "RPBE": 1.43}, {"member": "a dangling bond on As, backed by one As, one Ga and one In, at H108, 1.4 Å into the In₀.₅Ga₀.₅As from interface 2, the lower As-terminated (001) face of In₀.₅Ga₀.₅As under Al₂O₃", "HSE06": 0.63, "HISS": 0.77, "r²SCAN": 0.63, "RPBE": 0.56}], "agreement": {"margin": 0.05, "all methods": {"on_each_member's_sign": {"agree": 4, "disagree": 0}, "on_each_pair's_order": {"agree": 6, "disagree": 0}}, "HISS against HSE06": {"on_each_member's_sign": {"agree": 4, "disagree": 0}, "on_each_pair's_order": {"agree": 6, "disagree": 0}, "mean_difference": 0.163, "mean_absolute_difference_as_percent_of_the_mean_size": 15.0, "mean_absolute_difference_in_changes_between_members_as_percent_of_their_mean_size": 21.4}, "r²SCAN against HSE06": {"on_each_member's_sign": {"agree": 4, "disagree": 0}, "on_each_pair's_order": {"agree": 6, "disagree": 0}, "mean_difference": -0.03, "mean_absolute_difference_as_percent_of_the_mean_size": 2.8, "mean_absolute_difference_in_changes_between_members_as_percent_of_their_mean_size": 7.2}, "RPBE against HSE06": {"on_each_member's_sign": {"agree": 4, "disagree": 0}, "on_each_pair's_order": {"agree": 6, "disagree": 0}, "mean_difference": -0.13, "mean_absolute_difference_as_percent_of_the_mean_size": 13.4, "mean_absolute_difference_in_changes_between_members_as_percent_of_their_mean_size": 37.1}}}, {"quantity": "the reverse barrier, in eV", "methods_and_checks": ["Plane-wave PAW DFT, with waves that fade out about a cutoff of 510 eV and end at 561, the one k-point (¼, ¼, ¼) and 0.01 eV of Gaussian smearing. A learned potential proposed each route, and r²SCAN and HSE06 each relaxed its ends and its elastic band, unless a member's note says otherwise. The other hybrids are single points on HSE06's path, and the other functionals on r²SCAN's. Each member has its own lowest route, so the partner atoms can differ, as well as what the series changes. A route has a start and an end. Each is this route's own local minimum, with the reactants or the products side by side, and their lowest form can lie well under it. Against 10 measured activation energies of H₂'s reaction with dangling bonds and of the H's loss, with zero-point terms, HSE06 was 0.35 eV off on average (16% of their size). That missed our marks, but beat predicting no change between like cases. The others' mean misses were: HISS 0.36 eV (17%), r²SCAN 0.39 eV (18%). At the Si and Ge of a channel, its barriers counted from H₂ in the gas were on average 0.33 eV too low (21%), and its energies to free an H atom 0.48 eV too high (18%). Some of the measured barriers count from H₂ dissolved in the oxide, which could move that first error by 0.1 eV (6%) either way. Those are all in Si, SiGe, SiC or SiO₂, and no other material's, passivant's or step's energy was checked. On Al₂O₃ on As-terminated In₀.₅Ga₀.₅As(001): Its faces' As was allowed to bond to the film's metal but not to O, which sets a large dipole. Seven As atoms there are threefold. In HSE06 the film's bands, and probably its defects' levels with them, lie 1.7 eV lower against the channel than on a cation-terminated (001) face, and the barrier for electrons is 1.1 eV in place of 2.8. Measured barriers are nearer the latter."], "members": [{"member": "a dangling bond on As, backed by one Al, one Ga and one In, at H106, 1.1 Å into the In₀.₅Ga₀.₅As from interface 1, the upper As-terminated (001) face of In₀.₅Ga₀.₅As under Al₂O₃", "note": "In r²SCAN the end lies under 0.03 eV below the top, and so is hardly a minimum.", "HSE06": 0.06, "HISS": 0.1, "r²SCAN": 0.02, "RPBE": 0.0}, {"member": "a dangling bond on As, backed by one Al, one Ga and one In, at H107, 1.0 Å into the In₀.₅Ga₀.₅As from interface 2, the lower As-terminated (001) face of In₀.₅Ga₀.₅As under Al₂O₃", "note": "In HSE06 and r²SCAN an atom over 5 Å away moves by over 0.4 Å between the ends, so the energies may include a change in the stack itself. In HSE06 the path passes a well of at least 0.54 eV, so it is more than one step, and only one of its tops was climbed. In r²SCAN the path passes a well of at least 0.59 eV, so it is more than one step, and only one of its tops was climbed.", "HSE06": 0.64, "HISS": 0.7, "r²SCAN": 0.55, "RPBE": 0.55}, {"member": "a dangling bond on As, backed by one As, one Ga and one In, at H105, 1.3 Å into the In₀.₅Ga₀.₅As from interface 1, the upper As-terminated (001) face of In₀.₅Ga₀.₅As under Al₂O₃", "note": "In r²SCAN another route's end, with the products placed otherwise, lies 0.14 eV under this one's, so the barrier from there is that much higher.", "HSE06": 0.32, "HISS": 0.44, "r²SCAN": 0.23, "RPBE": 0.14}, {"member": "a dangling bond on As, backed by one As, one Ga and one In, at H108, 1.4 Å into the In₀.₅Ga₀.₅As from interface 2, the lower As-terminated (001) face of In₀.₅Ga₀.₅As under Al₂O₃", "HSE06": 0.17, "HISS": 0.2, "r²SCAN": 0.1, "RPBE": 0.1}], "agreement": {"margin": 0.05, "all methods": {"on_each_member's_sign": {"agree": 3, "disagree": 0, "too_close_to_tell": 1}, "on_each_pair's_order": {"agree": 5, "disagree": 0, "too_close_to_tell": 1}}, "HISS against HSE06": {"on_each_member's_sign": {"agree": 4, "disagree": 0}, "on_each_pair's_order": {"agree": 6, "disagree": 0}, "mean_difference": 0.0625, "mean_absolute_difference_as_percent_of_the_mean_size": 21.0, "mean_absolute_difference_in_changes_between_members_as_percent_of_their_mean_size": 15.3}, "r²SCAN against HSE06": {"on_each_member's_sign": {"agree": 3, "disagree": 0, "too_close_to_tell": 1}, "on_each_pair's_order": {"agree": 6, "disagree": 0}, "mean_difference": -0.0725, "mean_absolute_difference_as_percent_of_the_mean_size": 24.4, "mean_absolute_difference_in_changes_between_members_as_percent_of_their_mean_size": 9.0}, "RPBE against HSE06": {"on_each_member's_sign": {"agree": 3, "disagree": 0, "too_close_to_tell": 1}, "on_each_pair's_order": {"agree": 5, "disagree": 0, "too_close_to_tell": 1}, "mean_difference": -0.1, "mean_absolute_difference_as_percent_of_the_mean_size": 33.6, "mean_absolute_difference_in_changes_between_members_as_percent_of_their_mean_size": 20.1}}}, {"quantity": "the reaction energy, in eV", "methods_and_checks": ["Plane-wave PAW DFT, with waves that fade out about a cutoff of 510 eV and end at 561, the one k-point (¼, ¼, ¼) and 0.01 eV of Gaussian smearing. A learned potential proposed each route, and r²SCAN and HSE06 each relaxed its ends and its elastic band, unless a member's note says otherwise. The other hybrids are single points on HSE06's path, and the other functionals on r²SCAN's. Each member has its own lowest route, so the partner atoms can differ, as well as what the series changes. A route has a start and an end. Each is this route's own local minimum, with the reactants or the products side by side, and their lowest form can lie well under it. Against 10 measured activation energies of H₂'s reaction with dangling bonds and of the H's loss, with zero-point terms, HSE06 was 0.35 eV off on average (16% of their size). That missed our marks, but beat predicting no change between like cases. The others' mean misses were: HISS 0.36 eV (17%), r²SCAN 0.39 eV (18%). At the Si and Ge of a channel, its barriers counted from H₂ in the gas were on average 0.33 eV too low (21%), and its energies to free an H atom 0.48 eV too high (18%). Some of the measured barriers count from H₂ dissolved in the oxide, which could move that first error by 0.1 eV (6%) either way. Those are all in Si, SiGe, SiC or SiO₂, and no other material's, passivant's or step's energy was checked. On Al₂O₃ on As-terminated In₀.₅Ga₀.₅As(001): Its faces' As was allowed to bond to the film's metal but not to O, which sets a large dipole. Seven As atoms there are threefold. In HSE06 the film's bands, and probably its defects' levels with them, lie 1.7 eV lower against the channel than on a cation-terminated (001) face, and the barrier for electrons is 1.1 eV in place of 2.8. Measured barriers are nearer the latter."], "members": [{"member": "a dangling bond on As, backed by one Al, one Ga and one In, at H106, 1.1 Å into the In₀.₅Ga₀.₅As from interface 1, the upper As-terminated (001) face of In₀.₅Ga₀.₅As under Al₂O₃", "note": "In r²SCAN the end lies under 0.03 eV below the top, and so is hardly a minimum.", "HSE06": 0.78, "HISS": 0.86, "r²SCAN": 0.83, "RPBE": 0.8}, {"member": "a dangling bond on As, backed by one Al, one Ga and one In, at H107, 1.0 Å into the In₀.₅Ga₀.₅As from interface 2, the lower As-terminated (001) face of In₀.₅Ga₀.₅As under Al₂O₃", "note": "In HSE06 and r²SCAN an atom over 5 Å away moves by over 0.4 Å between the ends, so the energies may include a change in the stack itself. In HSE06 the path passes a well of at least 0.54 eV, so it is more than one step, and only one of its tops was climbed. In r²SCAN the path passes a well of at least 0.59 eV, so it is more than one step, and only one of its tops was climbed.", "HSE06": 0.36, "HISS": 0.35, "r²SCAN": 0.42, "RPBE": 0.48}, {"member": "a dangling bond on As, backed by one As, one Ga and one In, at H105, 1.3 Å into the In₀.₅Ga₀.₅As from interface 1, the upper As-terminated (001) face of In₀.₅Ga₀.₅As under Al₂O₃", "note": "In r²SCAN another route's end, with the products placed otherwise, lies 0.14 eV under this one's, so the barrier from there is that much higher.", "HSE06": 1.54, "HISS": 1.75, "r²SCAN": 1.56, "RPBE": 1.3}, {"member": "a dangling bond on As, backed by one As, one Ga and one In, at H108, 1.4 Å into the In₀.₅Ga₀.₅As from interface 2, the lower As-terminated (001) face of In₀.₅Ga₀.₅As under Al₂O₃", "HSE06": 0.47, "HISS": 0.56, "r²SCAN": 0.53, "RPBE": 0.47}], "agreement": {"margin": 0.05, "all methods": {"on_each_member's_sign": {"agree": 4, "disagree": 0}, "on_each_pair's_order": {"agree": 5, "disagree": 0, "too_close_to_tell": 1}}, "HISS against HSE06": {"on_each_member's_sign": {"agree": 4, "disagree": 0}, "on_each_pair's_order": {"agree": 6, "disagree": 0}, "mean_difference": 0.0925, "mean_absolute_difference_as_percent_of_the_mean_size": 12.4, "mean_absolute_difference_in_changes_between_members_as_percent_of_their_mean_size": 17.4}, "r²SCAN against HSE06": {"on_each_member's_sign": {"agree": 4, "disagree": 0}, "on_each_pair's_order": {"agree": 6, "disagree": 0}, "mean_difference": 0.0475, "mean_absolute_difference_as_percent_of_the_mean_size": 6.0, "mean_absolute_difference_in_changes_between_members_as_percent_of_their_mean_size": 3.4}, "RPBE against HSE06": {"on_each_member's_sign": {"agree": 4, "disagree": 0}, "on_each_pair's_order": {"agree": 5, "disagree": 0, "too_close_to_tell": 1}, "mean_difference": -0.025, "mean_absolute_difference_as_percent_of_the_mean_size": 12.1, "mean_absolute_difference_in_changes_between_members_as_percent_of_their_mean_size": 28.6}}}, {"quantity": "the top's height over the separated reactants, with the site neutral, any molecule in the gas and any carrier at the band edge of In₀.₅Ga₀.₅As, in eV", "methods_and_checks": ["Plane-wave PAW DFT, with waves that fade out about a cutoff of 510 eV and end at 561, the one k-point (¼, ¼, ¼) and 0.01 eV of Gaussian smearing. A learned potential proposed each route, and r²SCAN and HSE06 each relaxed its ends and its elastic band, unless a member's note says otherwise. The other hybrids are single points on HSE06's path, and the other functionals on r²SCAN's. Each member has its own lowest route, so the partner atoms can differ, as well as what the series changes. A route has a start and an end. Each is this route's own local minimum, with the reactants or the products side by side, and their lowest form can lie well under it. Against 10 measured activation energies of H₂'s reaction with dangling bonds and of the H's loss, with zero-point terms, HSE06 was 0.35 eV off on average (16% of their size). That missed our marks, but beat predicting no change between like cases. The others' mean misses were: HISS 0.36 eV (17%), r²SCAN 0.39 eV (18%). At the Si and Ge of a channel, its barriers counted from H₂ in the gas were on average 0.33 eV too low (21%), and its energies to free an H atom 0.48 eV too high (18%). Some of the measured barriers count from H₂ dissolved in the oxide, which could move that first error by 0.1 eV (6%) either way. Those are all in Si, SiGe, SiC or SiO₂, and no other material's, passivant's or step's energy was checked. On Al₂O₃ on As-terminated In₀.₅Ga₀.₅As(001): Its faces' As was allowed to bond to the film's metal but not to O, which sets a large dipole. Seven As atoms there are threefold. In HSE06 the film's bands, and probably its defects' levels with them, lie 1.7 eV lower against the channel than on a cation-terminated (001) face, and the barrier for electrons is 1.1 eV in place of 2.8. Measured barriers are nearer the latter."], "members": [{"member": "a dangling bond on As, backed by one Al, one Ga and one In, at H106, 1.1 Å into the In₀.₅Ga₀.₅As from interface 1, the upper As-terminated (001) face of In₀.₅Ga₀.₅As under Al₂O₃", "note": "In r²SCAN the end lies under 0.03 eV below the top, and so is hardly a minimum.", "HSE06": 0.84, "HISS": 0.96, "r²SCAN": 0.84, "RPBE": 0.8}, {"member": "a dangling bond on As, backed by one Al, one Ga and one In, at H107, 1.0 Å into the In₀.₅Ga₀.₅As from interface 2, the lower As-terminated (001) face of In₀.₅Ga₀.₅As under Al₂O₃", "note": "In HSE06 and r²SCAN an atom over 5 Å away moves by over 0.4 Å between the ends, so the energies may include a change in the stack itself. In HSE06 the path passes a well of at least 0.54 eV, so it is more than one step, and only one of its tops was climbed. In r²SCAN the path passes a well of at least 0.59 eV, so it is more than one step, and only one of its tops was climbed.", "HSE06": 1.0, "HISS": 1.06, "r²SCAN": 0.96, "RPBE": 1.03}, {"member": "a dangling bond on As, backed by one As, one Ga and one In, at H105, 1.3 Å into the In₀.₅Ga₀.₅As from interface 1, the upper As-terminated (001) face of In₀.₅Ga₀.₅As under Al₂O₃", "note": "In r²SCAN another route's end, with the products placed otherwise, lies 0.14 eV under this one's, so the barrier from there is that much higher.", "HSE06": 1.87, "HISS": 2.2, "r²SCAN": 1.79, "RPBE": 1.43}, {"member": "a dangling bond on As, backed by one As, one Ga and one In, at H108, 1.4 Å into the In₀.₅Ga₀.₅As from interface 2, the lower As-terminated (001) face of In₀.₅Ga₀.₅As under Al₂O₃", "HSE06": 0.63, "HISS": 0.77, "r²SCAN": 0.63, "RPBE": 0.56}], "agreement": {"margin": 0.05, "all methods": {"on_each_member's_sign": {"agree": 4, "disagree": 0}, "on_each_pair's_order": {"agree": 6, "disagree": 0}}, "HISS against HSE06": {"on_each_member's_sign": {"agree": 4, "disagree": 0}, "on_each_pair's_order": {"agree": 6, "disagree": 0}, "mean_difference": 0.163, "mean_absolute_difference_as_percent_of_the_mean_size": 15.0, "mean_absolute_difference_in_changes_between_members_as_percent_of_their_mean_size": 21.4}, "r²SCAN against HSE06": {"on_each_member's_sign": {"agree": 4, "disagree": 0}, "on_each_pair's_order": {"agree": 6, "disagree": 0}, "mean_difference": -0.03, "mean_absolute_difference_as_percent_of_the_mean_size": 2.8, "mean_absolute_difference_in_changes_between_members_as_percent_of_their_mean_size": 7.2}, "RPBE against HSE06": {"on_each_member's_sign": {"agree": 4, "disagree": 0}, "on_each_pair's_order": {"agree": 6, "disagree": 0}, "mean_difference": -0.13, "mean_absolute_difference_as_percent_of_the_mean_size": 13.4, "mean_absolute_difference_in_changes_between_members_as_percent_of_their_mean_size": 37.1}}}]}